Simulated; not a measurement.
{"formula": "BaSrCa2Au4", "space_group": "R-3m", "property": "relaxed structure and formation energy", "method": {"name": "r²SCAN", "program": "our DFT code", "known_error": "On alloys and other crystals with few anions or none in our tests, it missed measured formation enthalpies by 0.05 eV per atom and volumes by 1.5% on average. Its competing phases and elements may have used any of our builds. Put on one zero, their energies agreed within 0.13 meV per atom in nine of ten, but about one magnetic run in fifty ended in another state."}, "notes": ["DFT took every step of the relaxation. No distortion of lower symmetry was looked for, except any that an order of spins or orbitals brings, so the crystal may be unstable against one.", "The values with spin–orbit coupling rest on a further run, with no atom moved. All the others leave it out.", "The hull is built from a list of measured and predicted phases of these elements, in the same method. Most of those were relaxed by a learned potential and then loosely by DFT, which in a few left the potential's cell as it was.", "In our tests the cohesive energies of 22 transition metals missed by 0.4 eV per atom on average, and a compound carries its elements' errors in proportion.", "The states at the Fermi level are averaged over about 0.1 eV.", "A label such as Au1 counts that element's sites, in the structure's order.", "The formation energy is relative to bcc Ba, fcc Sr (ferromagnetic in r²SCAN, unlike the real metal; the moments lower that metal by about 8 meV per Sr atom), fcc Ca and fcc Au.", "Our list of phases has no other structure of this formula, so none was compared."], "caution": "Some of these results are doubtful; see the notes after them.", "structure": {"cell": {"a": 5.047, "c": 30.831}, "sites": [["Ba", "3a", 0, 0, 0], ["Sr", "3b", 0, 0, 0.5], ["Ca", "6c", 0, 0, 0.2445], ["Au", "6c", 0, 0, 0.1138], ["Au", "6c", 0, 0, 0.3959]], "relaxed_in": "r²SCAN", "before_relaxation": {"source": "a calculated one from the Alexandria database", "space_group": "R-3m", "cell": {"a": 5.113, "c": 30.663}, "sites": [["Ba", "3a", 0, 0, 0], ["Sr", "3b", 0, 0, 0.5], ["Ca", "6c", 0, 0, 0.2442], ["Au", "6c", 0, 0, 0.1154], ["Au", "6c", 0, 0, 0.3952]]}}, "values": {"formation_energy_eV_per_atom": -0.752, "energy_above_hull_meV_per_atom": 77, "cohesive_energy_eV_per_atom": 3.46, "band_gap_eV": 0.0, "states_at_fermi_level_per_eV_per_atom": 0.56, "unenhanced_sommerfeld_coefficient_mJ_per_K2_per_mol_of_atoms": 1.33, "density_g_per_cm3": 8.01, "volume_Å3_per_atom": 28.33, "magnetic_order": "none", "formation_energy_with_spin_orbit_eV_per_atom": -0.751, "band_gap_with_spin_orbit_eV": 0.0, "states_at_fermi_level_with_spin_orbit_per_eV_per_atom": 0.5, "dimensions_of_bonding": 3, "is_polar": false, "nearest_neighbours_Å": {"Ca–Au": 3.01, "Sr–Au": 3.21, "Ba–Au": 3.5}, "neighbours": {"Ba": "8 Au (6 at 3.50 and 2 at 3.51 Å) and 6 Ca at 4.00 Å", "Sr": "8 Au (2 at 3.21 and 6 at 3.34 Å) and 6 Ca at 3.77 Å", "Ca": "6 Au (3 at 3.01 and 3 at 3.02 Å), 3 Sr at 3.77 Å and 3 Ba at 4.00 Å", "Au1": "3 Ca at 3.01 Å, 3 Au at 3.31 Å, 3 Sr at 3.34 Å and 1 Ba at 3.51 Å", "Au2": "3 Ca at 3.02 Å, 1 Sr at 3.21 Å, 3 Au at 3.31 Å and 3 Ba at 3.50 Å"}, "lowest_mixture_of_other_formulas": [{"formula": "CaAu", "space_group": "P2_1/m", "share_of_atoms": 0.5, "formation_energy_eV_per_atom": -0.853, "structure_is_by_analogy": true}, {"formula": "BaAu", "space_group": "Pnma", "share_of_atoms": 0.25, "formation_energy_eV_per_atom": -0.789, "structure_is_from": "the Materials Project"}, {"formula": "SrAu", "space_group": "P2_1/m", "share_of_atoms": 0.25, "formation_energy_eV_per_atom": -0.822, "structure_is_from": "the Materials Project"}], "energy_above_that_mixture_meV_per_atom": 77}, "repeats": [{"of": "relaxation and ground state", "report": ["VASP relaxed BaSrCa₂Au₄ again in r²SCAN, from our DFT code's structure but with its own starting spins, with VASP's own PAW files and energies of the elements. Our DFT code's values are in brackets.", "It has space group R-3m, with a = 5.047 Å (5.047 Å), c = 30.795 Å (30.831 Å), and no atom shifted by more than 0.010 Å within the cell.", "Formation energy: −0.755 eV per atom (−0.752).", "Volume: 28.31 Å³ per atom (28.33).", "Gap: 0.00 eV (0.00)."], "run_times": {"this_calculation": ["The learned potential PET-OMat, finite-difference Hessian to precondition DFT's relaxation (8 atoms): 10 s on 4 vCPUs (Intel Xeon)."]}}], "notes_on_the_results": {"notes": ["Started from a learned potential's guess instead, DFT relaxes the crystal into another form, which isn't clearly lower.", "No lower state came from starting with parallel spins."]}, "run_times": {"relaxation_and_ground_state": ["The learned potential PET-MAD, first guess at the structure, which DFT may not use (8 atoms): 16 s on 4 vCPUs (Intel Xeon).", "Our DFT code, r²SCAN single point, 10 runs (8 atoms): from 9 s (196 k-points, light settings) to 19 s (500 k-points) on 4 vCPUs (AMD EPYC), summing to 2.2 min.", "Our DFT code, r²SCAN relaxation, 2 runs (8 atoms, 5 steps): 9 s (196 k-points) and 10 s (242 k-points) on 16 vCPUs (AMD EPYC).", "Our DFT code, r²SCAN relaxation (8 atoms, 81 k-points, 3 steps): 12 s on 4 vCPUs (AMD EPYC).", "Our DFT code, r²SCAN single point with band energies (8 atoms, 242 k-points, bands at 150 k-points): 11 s on 16 vCPUs (AMD EPYC).", "Our DFT code, r²SCAN single point with density of states (8 atoms, 100 k-points, 800-point k-mesh for the density of states): 20 s on 4 vCPUs (AMD EPYC).", "Our DFT code, r²SCAN+SOC single point with density of states (8 atoms, 100 k-points, 800-point k-mesh for the density of states): 21 s on 16 vCPUs (AMD EPYC).", "Together these used 26 vCPU-minutes."]}}